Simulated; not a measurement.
{"formula": "ScRhSi", "space_group": "Pnma", "property": "plasma frequency and Fermi velocity", "method": {"name": "r²SCAN", "program": "The DFT code and BoltzTraP2 26.3.1", "known_error": "In our tests on 28 metals, its plasma frequencies missed the measured ones by 13% in the median and were mostly too high, most of all in the magnets Fe and FeSn, at 1.7 and 2.6 times the measured."}, "notes": ["BoltzTraP2 interpolated the bands from 200 irreducible k-points. The sums over the Fermi surface are at 300 K, without spin–orbit coupling. The plasma frequency is Drude's, unscreened. All electrons are taken to have one mean free path λ, which isn't calculated. Correlations that make electrons heavier are left out."], "caution": "The crystal's structure or ground state is in some doubt; see the notes after the results.", "values": {"plasma_frequency_eV": 2.68, "rms_fermi_velocity_1e5_m_per_s": 3.58, "resistivity_times_mean_free_path_1e-16_ohm_m2": 25.4, "lowest_plasma_frequency_eV": 2.18, "highest_plasma_frequency_eV": 3.16, "resistivity_times_mean_free_path_along_best_axis_1e-16_ohm_m2": 18.6, "resistivity_times_mean_free_path_along_worst_axis_1e-16_ohm_m2": 35.6}, "structure": {"cell": {"a": 6.513, "b": 4.059, "c": 7.22}, "sites": [["Sc", "4c", 0.0074, 0.25, 0.1905], ["Rh", "4c", 0.1558, 0.25, 0.5636], ["Si", "4c", 0.2872, 0.25, 0.8865]], "relaxed_in": "r²SCAN", "starting_structure": "a calculated one from the Materials Project"}, "ground_state": {"method": "r²SCAN", "program": "dft", "energy_above_hull_meV_per_atom": 0, "magnetic_order": "none"}, "notes_on_the_results": {"notes": ["The plasma frequency is 3.16 eV along b, 2.62 along c and 2.18 along a, with a root mean square of 2.68.", "The resistivity times λ is 18.6 × 10⁻¹⁶ Ω m² along b, 27.6 along c and 35.6 along a, with a harmonic mean of 25.4.", "The remaining notes are on the crystal's structure and ground state.", "Learned potentials relaxed some other structures of this formula and put them higher, and DFT didn't calculate them, so one may still be lower."]}, "run_times": {"this_property": ["r²SCAN single point with band energies, 3 runs (12 atoms, 224 k-points): from 7 s (bands at 81 k-points) to 13 s (bands at 320 k-points) on 16 vCPUs (AMD EPYC), summing to 28 s.", "BoltzTraP2, band interpolation and Boltzmann transport, 2 runs (12 atoms): 3 s (6 bands, 81 irreducible k-points) and 4 s (8 bands, 200 irreducible k-points) on 4 vCPUs (AMD EPYC).", "Together these used 7.9 vCPU-minutes."]}}